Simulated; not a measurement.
{"formula": "Ag6GeF12", "space_group": "R-3", "property": "band gap", "method": {"name": "HSE06, without phonons or spin–orbit coupling", "program": "dft", "known_error": "In our tests HSE06 and r²SCAN disagreed on which magnets are half-metals, as on Co₂MnSi and Co₂FeSi, and we have no test of one spin's gap against measurement."}, "notes": ["HSE06 exaggerates a metal's splitting of the spins, and can make a half-metal of one that really has no such gap, or no moments.", "The calculation keeps the crystal's symmetry, so it could miss a gap that needs orbitals or charges to order, or atoms to pair.", "The remaining notes are on the crystal's structure and ground state.", "Without a U, r²SCAN can turn an insulating oxide or halide with moments into a metal.", "r²SCAN can give a metal moments that are too large, or that the real one lacks, and can choose the wrong order."], "caution": "The crystal's structure or ground state is in some doubt; see the notes after the results.", "structure": {"cell": {"a": 9.981, "c": 9.678}, "sites": [["Ag", "18f", 0.0423, 0.2475, 0.6513], ["Ge", "3a", 0, 0, 0], ["F", "18f", 0.0229, 0.2333, 0.3988], ["F", "18f", 0.06, 0.1701, 0.8939]], "relaxed_in": "r²SCAN", "starting_structure": "a calculated one from the Open Quantum Materials Database"}, "values": {"band_gap_eV": 0.0, "gap_of_one_spin_eV": 3.61, "sizes_of_the_largest_moments_within_atomic_spheres_μB": {"Ag": 0.22}}, "ground_state": {"method": "r²SCAN", "program": "dft", "energy_above_hull_meV_per_atom": 4, "band_gap_eV": 0.0, "magnetic_order": "ferromagnetic", "kind_of_order_is_decided_in_this_method": false}, "notes_on_the_results": {"notes": ["It is a half-metal in HSE06: the majority spin has a gap of 3.61 eV, with the Fermi level about 1.0 eV above the gap's lower edge.", "In r²SCAN it is a half-metal too.", "The remaining notes are on the crystal's structure and ground state.", "The magnetic order is undecided, since the lowest states are too close to rank with confidence.", "The ground state's Fermi level lies about 0.3 eV below a gap of about 1.5 eV, with 2 holes between them for every 19 atoms."]}, "run_times": {"this_property": ["HSE06 single point with band energies (19 atoms, 4×4×4 k-mesh, bands at 8 k-points, spin-polarised): 6.7 min on 16 vCPUs (AMD EPYC).", "PBEsol+U single point (19 atoms, 3×3×3 k-mesh, spin-polarised): 9 s on 4 vCPUs (AMD EPYC).", "HSE06 single point (19 atoms, 4×4×4 k-mesh, spin-polarised): 2.7 min on 16 vCPUs (AMD EPYC).", "Together these used 2.5 vCPU-hours."]}}